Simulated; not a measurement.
{"formula": "MgPdAs", "space_group": "F-43m", "property": "relaxed structure and formation energy", "method": {"name": "r²SCAN", "program": "dft", "known_error": "On compounds other than oxides and halides in our tests, it missed measured formation enthalpies by 0.06 eV per atom and volumes by 1.6% on average. Its competing phases and elements may have used any of our builds. Put on one zero, their energies agreed within 0.13 meV per atom in nine of ten, but about one magnetic run in fifty ended in another state."}, "notes": ["A learned potential took the relaxation's first steps, and DFT finished it. No distortion of lower symmetry was looked for, except any that an order of spins or orbitals brings, so the crystal may be unstable against one.", "The hull is built from a list of measured and predicted phases of these elements, in the same method. Most of those were relaxed by a learned potential and then loosely by DFT, which in a few left the potential's cell as it was.", "In our tests the cohesive energies of 22 transition metals missed by 0.4 eV per atom on average, and a compound carries its elements' errors in proportion.", "The states at the Fermi level are averaged over about 0.1 eV.", "The formation energy is relative to hcp Mg, fcc Pd (ferromagnetic in r²SCAN, unlike the real metal; the moments lower that metal by about 10 meV per Pd atom) and black As (not its usual form)."], "caution": "Some of these results are doubtful; see the notes after them.", "values": {"formation_energy_eV_per_atom": -0.593, "energy_above_hull_meV_per_atom": 44, "cohesive_energy_eV_per_atom": 3.49, "band_gap_eV": 0.0, "states_at_fermi_level_per_eV_per_atom": 0.46, "unenhanced_sommerfeld_coefficient_mJ_per_K2_per_mol_of_atoms": 1.07, "density_g_per_cm3": 6.21, "volume_Å3_per_atom": 18.33, "magnetic_order": "none", "dimensions_of_bonding": 3, "is_polar": false, "nearest_neighbours_Å": {"Mg–Pd": 2.61, "Pd–As": 2.61}, "neighbours": {"Mg": "4 Pd at 2.61 Å and 6 As at 3.02 Å", "Pd": "4 Mg at 2.61 Å and 4 As at 2.61 Å [PdAs₄ tetrahedron]", "As": "4 Pd at 2.61 Å and 6 Mg at 3.02 Å"}, "lowest_mixture_of_other_formulas": [{"formula": "Mg2Pd5As", "space_group": "Pbam", "share_of_atoms": 0.43, "formation_energy_eV_per_atom": -0.615, "structure_is_from": "Alexandria"}, {"formula": "Mg3As2", "space_group": "Ia-3", "share_of_atoms": 0.376, "formation_energy_eV_per_atom": -0.794, "structure_is_from": "the Materials Project"}, {"formula": "PdAs2", "space_group": "Pa-3", "share_of_atoms": 0.194, "formation_energy_eV_per_atom": -0.345, "structure_is_from": "the Materials Project"}], "energy_above_that_mixture_meV_per_atom": 37}, "structure": {"cell": {"a": 6.037}, "sites": [["Mg", "4a", 0, 0, 0], ["Pd", "4c", 0.25, 0.25, 0.25], ["As", "4b", 0.5, 0.5, 0.5]], "relaxed_in": "r²SCAN", "before_relaxation": {"source": "a calculated one, made by putting other elements into a structure from the Materials Project or the Crystallography Open Database and relaxing it with the learned potential PET-OMat", "space_group": "F-43m", "cell": {"a": 6.094}, "sites": [["Mg", "4a", 0, 0, 0], ["Pd", "4c", 0.25, 0.25, 0.25], ["As", "4b", 0.5, 0.5, 0.5]]}}, "notes_on_the_results": {"notes": ["Through its 6 As, Mg shares faces with 4 Pd, edges with 12 Mg, and corners with 6 Mg (Mg–As–Mg 180°) and 12 Pd. Through its 4 As, Pd shares faces with 4 Mg, and corners with 12 Mg and 12 Pd (Pd–As–Pd 109°).", "The crystal lies 44 meV per atom above another structure of this formula, one from our own calculations in space group I4/mmm. That structure has a formation energy of −0.636 eV per atom and 17.6 Å³ per atom, and is listed with 6 atoms in its primitive cell. On its own mesh of k-points, that structure's gap is zero in r²SCAN.", "The relaxed crystal is itself among the listed phases, one built by analogy with a form of MgPdSb.", "No lower state came from starting with parallel spins."]}, "run_times": {"relaxation_and_ground_state": ["r²SCAN single point, 4 runs (3 atoms): from 6 s (6×6×6 k-mesh, spin-polarised) to 9 s (8×8×8 k-mesh, spin-polarised, light settings) on 4 vCPUs (Intel Xeon), summing to 31 s.", "r²SCAN relaxation, 2 runs (3 atoms, 4 steps): 10 s (9×9×9 k-mesh) and 20 s (16×16×16 k-mesh) on 4 vCPUs (Intel Xeon).", "r²SCAN single point with band energies (3 atoms, 9×9×9 k-mesh, bands at 132 k-points): 12 s on 4 vCPUs (Intel Xeon).", "Together these used 4.9 vCPU-minutes."]}}